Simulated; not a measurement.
{"formula": "Co2CrAl", "space_group": "P4/mmm", "property": "magnetic ground state among collinear orders", "method": {"name": "r²SCAN", "program": "dft", "known_error": "On metals of V to Ni other than oxides and halides in our tests, it told rightly whether a magnet has a net moment or is an antiferromagnet in 82 of 96, made strong magnets' net moments 14% too large on average, and gave moments to 13 of 22 that have no magnetic order. Its competing phases and elements may have used any of our builds. Put on one zero, their energies agreed within 0.13 meV per atom in nine of ten, but about one magnetic run in fifty ended in another state."}, "notes": ["The moments are spins alone, and a site's is that within a sphere whose radius is about 0.4 of its atom's shortest bond.", "The polarisation is averaged over about 0.1 eV.", "Moments that are too large can reverse the polarisation's sign, as they do in iron.", "r²SCAN puts the magnetic metals Cr, Fe and Co too low in energy beside many of their compounds, so one that has been made can seem unstable, most of all where that element is among its competing phases.", "In our tests r²SCAN made most magnetic metals' net moments too large, a few by over half. A weak moment can be several times too large, and even a large one may not be real."], "caution": "Some of these results are doubtful; see the notes after them.", "structure": {"cell": {"a": 2.837, "c": 5.672}, "sites": [["Co", "2g", 0, 0, 0.241], ["Cr", "1c", 0.5, 0.5, 0], ["Al", "1d", 0.5, 0.5, 0.5]], "relaxed_in": "r²SCAN", "starting_structure": "a calculated one from the Alexandria database"}, "values": {"magnetic_order": "ferromagnetic", "kind_of_order_is_decided_in_this_method": true, "net_moment_μB_per_formula_unit": 3.19, "magnetisation_T": 0.82, "site_moments_μB": {"Co": 1.0, "Cr": 1.45, "Al": -0.06}, "spin_polarisation_at_fermi_level_percent": 83, "list_of_orders": [{"order": "parallel spins", "energy_meV_per_magnetic_atom": 0}, {"order": "spins opposed in none of the Co–Cr pairs at 2.43 Å and all of the Co–Co pairs at 2.94 Å", "energy_meV_per_magnetic_atom": 35}, {"order": "spins opposed in half of the Co–Cr pairs at 2.43 Å and none of the Co–Co pairs at 2.94 Å (1.3 μB on Co and 1.8 μB on Cr)", "energy_meV_per_magnetic_atom": 80}]}, "measured": ["Measured on Co2CrAl (Fm-3m): saturation moment per atom 0.388 μB.", "Measured on Co2CrAl (Fm-3m): saturation moment per atom 0.388 μB (ground state).", "Measured on Co2CrAl (Fm-3m): saturation moment per atom 0.325 μB (low temperature compared to Tc, SQUID magnetometry).", "Measured on Co2CrAl (Fm-3m): saturation moment per atom 0.325 μB (approximate value, sample possibly site-disordered)."], "ground_state": {"method": "r²SCAN", "program": "dft", "energy_above_hull_meV_per_atom": 96}, "notes_on_the_results": {"notes": ["By their coarse meshes of k-points, the list's energies can be several meV off.", "The crystal's relaxation moved far from the starting structure.", "Another structure of this formula, one from the Materials Project in space group Fm-3m, lies 22 meV per atom below the crystal.", "This is the lowest state found from 28 collinear starts. The list's distances and energies, per Co or Cr atom, are from rougher runs with fewer k-points, on one structure close to the final one. With the two compared states relaxed and with the full k-points, the best other state (spins opposed in 1/4 of the Co–Cr pairs at 2.43 Å and none of Co–Co at 2.94 Å) lies 13.3 meV per Co or Cr atom higher. The list leaves out further states, from +159 up.", "The best other state has relaxed into a structure that differs from the ground state's by a strain of up to 2.3% and shifts of up to 0.04 Å. A start with parallel spins that is relaxed from there reaches no clearly lower form."]}}